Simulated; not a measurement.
{"formula": "CsOH·2H2O", "space_group": "Pca2_1", "property": "effective masses", "method": {"name": "r²SCAN without spin–orbit coupling or phonons, as the bare bands' conductivity masses, averaged over each edge's carriers at 300 K", "program": "The DFT code and BoltzTraP2 26.3.1", "known_error": "We have no test on bands as narrow as its holes', whose masses depend strongly on the functional, and whose real carriers often hop as small polarons, while in our tests the electrons' masses of 12 semiconductors were 8% off HSE06's."}, "notes": ["A carrier's mass is the harmonic mean over directions.", "The distance to the next band is the least at one k-point, among the states within 0.1 eV of the edge.", "A density-of-states mass gives the effective density of states at 300 K, and can lie under the conductivity mass where a band isn't parabolic.", "Values are capped at 50 mₑ. A heavier mass is only rough, and the interpolation's noise can make it far too light.", "Coordinates of k are in the reciprocal axes of the conventional cell.", "The remaining notes are on the crystal's structure and ground state.", "The gap in r²SCAN is typically 20 to 30% too narrow, by our tests."], "values": {"electron_mass_mₑ": 0.45, "electron_masses_by_direction_mₑ": {"along c": 0.44, "along a": 0.45, "along b": 0.45}, "electron_density_of_states_mass_mₑ": 0.44, "effective_density_of_conduction_states_at_300_K_per_cm3": 7.4e+18, "conduction_bottom_at": "Γ", "distance_to_the_next_conduction_band_eV": 0.85, "hole_mass_mₑ": 41, "hole_masses_by_direction_mₑ": {"along b": 25, "along a": "over 50", "along c": "over 50"}, "hole_density_of_states_mass_mₑ": 22, "effective_density_of_valence_states_at_300_K_per_cm3": 2.6e+21, "valence_top_at": "zone-boundary point k = (0, 0.5, 0.5)", "distance_to_the_next_valence_band_eV": 0.0}, "structure": {"cell": {"a": 13.205, "b": 6.745, "c": 9.038}, "sites": [["Cs", "4a", 0.0797, 0.0623, 0], ["Cs", "4a", 0.154, 0.4028, 0.3882], ["O", "4a", 0.0093, 0.3114, 0.6728], ["O", "4a", 0.0597, 0.6843, 0.7395], ["O", "4a", 0.1255, 0.5251, 0.0047], ["O", "4a", 0.1448, 0.8955, 0.3614], ["O", "4a", 0.197, 0.1921, 0.6934], ["O", "4a", 0.2287, 0.8069, 0.6252], ["H", "4a", 0.0341, 0.7507, 0.2454], ["H", "4a", 0.0439, 0.5447, 0.7108], ["H", "4a", 0.0719, 0.5864, 0.0708], ["H", "4a", 0.108, 0.5795, 0.9071], ["H", "4a", 0.1267, 0.7213, 0.692], ["H", "4a", 0.1232, 0.2265, 0.686], ["H", "4a", 0.1777, 0.8663, 0.4588], ["H", "4a", 0.1962, 0.8669, 0.2844], ["H", "4a", 0.2051, 0.0529, 0.6644], ["H", "4a", 0.2246, 0.707, 0.0889]], "relaxed_in": "r²SCAN", "starting_structure": "a measured one from the Crystallography Open Database"}, "ground_state": {"method": "r²SCAN", "program": "dft", "energy_above_hull_meV_per_atom": 0, "magnetic_order": "none"}, "notes_on_the_results": {"notes": ["Holes, whose edge lies at the zone-boundary point k = (0, 0.5, 0.5): 24.6 mₑ along b, 60 along a and 65 along c, with a harmonic mean of 41.3. Their density-of-states mass, with all bands and valleys, is 22.0 mₑ. Two bands meet at the edge."]}, "run_times": {"this_property": ["r²SCAN single point with band energies, 6 runs (72 atoms, 12 k-points): from 23 s (bands at 14 k-points) to 3.5 min (bands at 320 k-points) on 16 vCPUs (AMD EPYC), summing to 10 min.", "BoltzTraP2, band interpolation and Boltzmann transport (72 atoms, 18 bands, 183 irreducible k-points): 9 s on 4 vCPUs (Intel Xeon).", "Together these used 2.8 vCPU-hours."]}}